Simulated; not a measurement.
{"formula": "AgZn2AlTe4", "space_group": "I-42m", "property": "point defect", "of": {"defect": "Al on Zn's site"}, "method": {"name": "HSE06 supercell at one k-point, with the atoms held where r²SCAN+rVV10 left them after a search in PBEsol, and corrected for its size", "program": "VASP 6.6.1, with our DFT code for the band gap and the permittivities, and pydefect 0.10.1 for the correction", "known_error": "This sort of defect wasn't checked systematically, but donors' levels deeper than 0.1 eV were 0.3 eV from measured ones on average, and anion vacancies' 0.5 eV."}, "notes": ["Charges from +1 to −1 were calculated, in a supercell of 48 atoms whose images lie 11.5 Å apart. There, at one mean-value k-point, away from Γ, VASP relaxed nine defect structures with PBEsol, and then, with r²SCAN+rVV10, the best at each charge that the defect held. A relaxation stops, often at its first step in the second functional, once it is predicted to gain under 4 meV more in the first or 8 meV in the second, and that gain is counted. One that runs out of steps may have up to 50 meV left. The size correction (after Kumagai and Oba) uses a static permittivity of 10.0 to 10.1 by axis.", "The remaining notes are on the crystal's structure and ground state.", "r²SCAN+rVV10 puts Cu's and Ag's filled d levels too high, so such a compound's gap is typically 0.6 to 1.1 eV too narrow, and can close.", "With spin–orbit coupling a gap in r²SCAN+rVV10 is usually too narrow, so it needn't be nearer the real one than the gap without."], "caution": "Some of these results are doubtful; see the notes after them.", "structure": {"cell": {"a": 6.202, "c": 12.129}, "sites": [["Ag", "2a", 0, 0, 0], ["Zn", "4d", 0, 0.5, 0.25], ["Al", "2b", 0, 0, 0.5], ["Te", "8i", 0.2406, 0.2406, 0.3719]], "relaxed_in": "r²SCAN+rVV10", "starting_structure": "a calculated one, made by putting other elements into a structure from the Materials Project or the Crystallography Open Database and relaxing it with the learned potential PET-OMat"}, "values": {"host_band_gap_eV": 2.08, "stable_charges": [1, -1], "further_charges_may_be_stable": true, "transition_levels": [{"charges": "+1/-1", "above_valence_band_eV": 1.99, "below_conduction_band_eV": 0.08}]}, "ground_state": {"method": "r²SCAN+rVV10", "program": "our DFT code", "energy_above_hull_meV_per_atom": 5, "magnetic_order": "none"}, "notes_on_the_results": {"notes": ["VASP then ran HSE06 on three of the defect's structures and on the perfect cell, with the atoms held. Those are the states that were stable in r²SCAN or might become so, and the hybrid hasn't tested any other charge. The valence-band top is the perfect cell's highest level, moved by r²SCAN's step from its k-point to the true top, and the gap of 2.1 eV is HSE06's by our DFT code. These values leave out spin–orbit coupling, which narrows the ground state's gap by 0.22 eV.", "As the Fermi level rises through the gap, the defect's charge goes from +1 to −1. (+1/−1) lies 1.99 eV above the valence-band top and 0.08 eV below the conduction-band bottom. It takes more than one electron at once, but there the charge 0 lies 0.07 eV higher by a hydrogen-like estimate, so near that a negative U isn't shown.", "Counting from the valence-band top, the study from r²SCAN+rVV10's energies, in the same gap, has (+1/−1) at 1.93 eV.", "At a charge of +1, it has 4 Te at 2.66 Å, where Zn had 4 Te at 2.65 Å. At a charge of −1, it has 1 Ag at 2.74 Å, 3 Te at 2.76 to 2.87 Å, 1 Al at 2.80 Å and 1 Zn at 3.09 Å, where Zn had 4 Te at 2.65 Å (of which 1 Te is now 4.46 Å away), and lies 2.0 Å off the site.", "At a charge of −1 it has moved so far that it is really an interstitial beside a vacancy. Only the nearest neighbours are listed, so longer bonds may be left out.", "The level (+1/−1) lies so near the conduction-band bottom that the charge −1 may not be stable."]}, "run_times": {"this_property": ["Our DFT code, r²SCAN single point, 2 runs (8 atoms): 8 s (36 k-points) and 14 s (200 k-points) on 4 vCPUs (Intel Xeon 6975P-C).", "Our DFT code, r²SCAN single point with band energies, 3 runs (8 atoms): from 8 s (36 k-points, bands at 13 k-points) to 22 s (36 k-points, bands at 49 k-points) on 4 vCPUs, summing to 38 s.", "Our DFT code, HSE06 single point with band energies (8 atoms, 75 k-points, bands at 2 k-points): 61 s on 16 vCPUs (Intel Xeon).", "Our DFT code, r²SCAN DFPT Γ-point phonons, permittivity and Born charges with their ground state (8 atoms, 75 k-points, 7×7×7 k-mesh for the density and further k-points of its own for the field's response): 3.4 min on 4 vCPUs (Intel Xeon 6975P-C).", "pydefect, finite-size charge corrections, 17 runs: 2 to 5 s each on 4 vCPUs, summing to 48 s.", "Its runs, timed or not, include those on the perfect crystal, and the semilocal search for the defect's structures."]}}